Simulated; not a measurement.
{"formula": "KSmTe2", "space_group": "R-3m", "property": "band gap", "method": {"name": "HSE06, without phonons or spin–orbit coupling, but for the values that name the coupling", "program": "our DFT code", "known_error": "In our tests on six semiconductors with 4f electrons in the core, HSE06's gap was narrower than the measured one, mostly an edge of absorption, by 0.35 eV on average and by up to 0.6."}, "notes": ["Real 4f levels can lie within the gap, and absorb light below it.", "Coordinates of k are in the reciprocal axes of the conventional cell.", "The remaining notes are on the crystal's structure and ground state.", "Sm is calculated as trivalent, with its 4f electrons held in the core, so their moment and levels are left out. Its PAW file is pslibrary's, regenerated with an added f projector that was set by agreement with VASP.", "Sm's empty 4f level may really lie below the conduction band, and narrow the gap.", "The ground state's values with spin–orbit coupling are our DFT code's without it, plus the changes that VASP finds in r²SCAN, since our DFT code can't add it with our PAW files that hold 4f electrons in the core."], "caution": "The crystal's structure or ground state is in some doubt; see the notes after the results.", "structure": {"cell": {"a": 4.53, "c": 24.323}, "sites": [["K", "3a", 0, 0, 0], ["Sm", "3b", 0, 0, 0.5], ["Te", "6c", 0, 0, 0.2386]], "relaxed_in": "r²SCAN+rVV10", "starting_structure": "a calculated one from the Materials Project"}, "values": {"band_gap_eV": 1.86, "gap_type": "indirect", "valence_top_at": "Γ", "conduction_bottom_at": "zone-boundary point k = (0, 0.5, 1)", "least_direct_gap_eV": 2.77, "least_direct_gap_at": "zone-boundary point k = (0, 0.5, 1)", "band_gap_with_spin_orbit_eV": 1.56, "least_direct_gap_with_spin_orbit_eV": 2.54}, "ground_state": {"method": "r²SCAN+rVV10", "program": "our DFT code", "energy_above_hull_meV_per_atom": 0, "band_gap_eV": 1.5, "band_gap_with_spin_orbit_eV": 1.2, "magnetic_order_without_4f_moments": "none"}, "notes_on_the_results": {"notes": ["The gap with spin–orbit coupling is HSE06's, less the 0.30 eV that the coupling takes from the gap in VASP's r²SCAN on this structure. That is only an estimate, and may be too wide, since VASP's band edges weren't searched for. The least direct gap with it is estimated in the same way. The coupling can't be added in our DFT code, since our PAW files with 4f electrons in the core are only scalar-relativistic.", "The remaining notes are on the crystal's structure and ground state.", "The ground state's band edges weren't searched for again with spin–orbit coupling, so its gap with that may be too wide."]}, "run_times": {"this_property": ["Our DFT code, HSE06 single point with band energies (4 atoms, 108 k-points, bands at 2 k-points): 28 s on 16 vCPUs (AMD EPYC)."]}}